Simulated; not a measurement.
{"material": "amorphous SrTiO₃", "defect": "As in place of Ti", "method": "These results are calculated by density functional theory, in the hybrid HSE06 unless a key names another functional. The film is modelled by 6 periodic cells, with no surface, which were chosen from 8 for a low energy and a wide gap. First the learned potential PET-MAD-S 1.6 quenched them from the melt at about 60 K/ps, with springs to keep hot anions from pairing. r²SCAN then aged each by keeping whichever of over 100 local disturbances lowered it, and r²SCAN+rVV10 relaxed it to zero stress. Plain r²SCAN then relaxed its atoms once more. Each site is a random Ti atom of a cell. The film only relaxes about the defect, and isn't melted or annealed with it, so an impurity that was there during growth may be bonded otherwise. Our plane-wave PAW DFT code relaxed each charge at fixed volume and spin, first in r²SCAN (500 eV) from distorted starts and from the neighbouring charges' structures, and then in HSE06 (450 eV) from the best of those, at Γ. Spin–orbit coupling and zero-point motion are left out. Charged cells have Kumagai and Oba's correction, and vertical levels that of Gake et al., both in our own code, with the film's dielectric constants from perturbation theory in r²SCAN, at Γ in one to three of its cells.", "known_error": "In our tests, mostly on vacancies, H and main-group guests in oxides and nitrides, a site's thermodynamic level in HSE06 moved by 0.05 eV in VASP at the same structures (root mean square), by 0.2 in a cell four times as large, and by 0.2 with 60% more starts, which moved a mean of six sites by 0.1. Most hardly moved, and a few by 1 eV or more. Those starts moved HSE06's vertical levels by 0.4 eV, and formation energies in both HSE06 and r²SCAN by 0.2, apart from two sites in Si₃N₄. Where we compared them, HSE06's gaps of such cells lay from about 1.5 eV under measured ones (SiO₂ and AlN) to about 1 over (Nb₂O₅), so whether a level near an edge is in a real film's gap isn't settled.", "check_against_measurements": "In HSE06, eleven vertical levels in amorphous oxides were 0.9 eV from measured absorption, photoemission and detrapping energies (root mean square), which misses our bar of 0.6, though an absorption also has the attraction that these leave out. The error in a change was 1.2 eV, against 2.1 for predicting none. HSE06's thermodynamic levels in two silicate glasses failed against redox potentials in melts: under 80% of pairs were in order, and changes were worse than predicting none. A melt compensates each charge and these cells don't, and the errors follow the defect's charge, by about 1 eV for each unit.", "definitions": "A level is the Fermi level at which two relaxed charges are equal in energy, whatever barrier lies between them. A vertical level keeps the atoms of its first charge, and has no attraction between electron and hole. Each method's edges are its own highest filled and lowest empty levels of the same cell with nothing added. They can be tail states, and they and the film's own traps can lie on the miscoordinated atoms that a fast quench leaves. U is the level at which a charge gains an electron less that at which it loses one. It is given only at sites where every carrier is on or beside the defect, and the spin on the As changes in both steps with no bond between anions made or broken, so its mean needn't be the difference of the mean levels. A carrier counts as spread if under about half of it lies in a sphere of 15 atoms' volume. So small a cell can't hold a shallow, hydrogen-like state. A state with no unpaired electron is spin-restricted. Each method has its own state of each charge, which is the lowest that it found, except that one with a spread carrier has to be 0.7 eV lower to count, and one with a carrier trapped elsewhere 0.5 eV. Charges that weren't tried can be lower, as the film itself can trap further carriers. A bond is any contact within 0.45 Å of the covalent radii's sum that no third atom bridges at over 80°. Formation energies have the Fermi level at the method's own valence edge, and exchange atoms with black As and ω-Ti. They leave out what the glass itself gained, where undoing the defect shows a gain. If the As held all the change, its formal valence would be the charge plus 4. An atom's spin or share is that in its Voronoi cell.", "charges_tried": ["+1", "0", "−1"], "site": "5 of 6", "place_angstrom": [9.81, 0.26, 9.21], "bonds_of_the_Ti_that_was_there_in_r2scan": "O at 1.82, O at 1.88, O at 1.96, O at 1.97, O at 2.09, O at 2.10 Å", "the_host_cells_atoms_by_number_of_bonds_in_r2scan": {"O": {"3": 14, "4": 40, "5": 9}, "Sr": {"4": 1, "6": 6, "7": 7, "8": 6, "9": 1}, "Ti": {"4": 6, "5": 13, "6": 2}}, "structure_before_relaxing_made_from_the_r2scan_host": {"lattice_angstrom": [[11.443, -0.013, 0.258], [-0.013, 11.755, 0.072], [0.257, 0.072, 11.609]], "positions_angstrom": {"O1": [4.34, 10.7, 6.06], "O2": [10.45, 4.38, 7.24], "O3": [7.35, 6.31, 5.52], "O4": [7.65, 3.07, 11.07], "O5": [8.43, 11.63, 3.08], "O6": [7.94, 4.73, 8.48], "O7": [0.7, 8.06, 2.17], "O8": [5.87, 0.9, 9.44], "O9": [1.6, 5.86, 6.23], "O10": [5.64, 9.7, 1.68], "O11": [1.73, 10.76, 7.33], "O12": [8.86, 8.79, 3.14], "O13": [4.1, 3.38, 1.82], "O14": [6.1, 6.74, 1.42], "O15": [4.25, 10.27, 8.9], "O16": [2.01, 8.02, 4.52], "O17": [1.62, 9.99, 0.01], "O18": [11.07, 3.3, 2.22], "O19": [4.12, 8.38, 11.64], "O20": [3.61, 1.68, 7.8], "O21": [8.29, 1.1, 8.62], "O22": [6.29, 0.63, 0.4], "O23": [1.92, 2.21, 3.44], "O24": [10.92, 5.05, 10.88], "O25": [8.32, 4.06, 1.99], "O26": [9.1, 7.48, 9.55], "O27": [6.93, 8.7, 7.88], "O28": [6.78, 1.25, 5.83], "O29": [1.42, 7.29, 11.26], "O30": [10.83, 2.08, 9.35], "O31": [1.5, 4.2, 8.92], "O32": [3.28, 1.31, 10.6], "O33": [2.77, 9.96, 2.52], "O34": [6.41, 3.87, 4.33], "O35": [11.38, 11.18, 10.35], "O36": [10.83, 11.77, 7.63], "O37": [3.12, 6.99, 1.96], "O38": [9.72, 2.62, 4.62], "O39": [10.05, 9.52, 0.48], "O40": [3.29, 8.16, 7.22], "O41": [9.75, 6.94, 1.4], "O42": [9.05, 0.6, 10.99], "O43": [6.82, 9.38, 10.59], "O44": [9.16, 10.25, 9.05], "O45": [3.76, 3.14, 5.32], "O46": [4.75, 3.79, 9.49], "O47": [4.45, 5.95, 5.08], "O48": [1.23, 6.91, 8.7], "O49": [-0.01, 8.61, 6.85], "O50": [5.95, 3.65, 6.85], "O51": [1.03, 10.86, 4.77], "O52": [1.07, 2.55, 6.78], "O53": [9.89, 10.51, 5.44], "O54": [0.07, 0.87, 0.72], "O55": [2.14, 4.75, 11.5], "O56": [11.34, 10.33, 2.57], "O57": [6.95, 10.01, 5.02], "O58": [4.85, 1.55, 3.76], "O59": [4.7, 8.03, 3.62], "O60": [6.16, 5.99, 10.2], "O61": [2.41, 4.99, 3.53], "O62": [5.42, 6.05, 7.55], "O63": [10.15, 5.37, 3.9], "Sr64": [5.04, 10.84, 3.7], "Sr65": [5.62, 8.16, 5.9], "Sr66": [10.92, 0.76, 3.5], "Sr67": [7.92, 6.43, 3.09], "Sr68": [4.25, 5.22, 0.27], "Sr69": [1.53, 0.77, 8.87], "Sr70": [3.31, 4.34, 7.3], "Sr71": [9.17, 6.46, 7.28], "Sr72": [0.46, 4.13, 4.95], "Sr73": [6.42, 2.5, 1.97], "Sr74": [8.48, 2.77, 6.85], "Sr75": [2.6, 0.95, 5.59], "Sr76": [4.97, 7.93, 9.34], "Sr77": [6.53, 11.28, 7.51], "Sr78": [7.78, 10.48, 0.9], "Sr79": [8.44, 5.74, 11.17], "Sr80": [11.22, 8.72, 9.87], "Sr81": [4.69, 10.92, 11.26], "Sr82": [1.95, 2.4, 0.84], "Sr83": [0.48, 5.67, 1.74], "Sr84": [10.16, 2.73, 11.69], "Ti85": [7.4, 1.41, 10.54], "Ti86": [1.54, 7.42, 6.98], "Ti87": [4.41, 1.97, 9.35], "Ti88": [3.33, 3.31, 3.5], "Ti89": [9.64, 3.79, 3.23], "Ti90": [7.98, 8.91, 9.33], "Ti91": [11.54, 3.4, 8.27], "Ti92": [1.34, 9.54, 3.39], "Ti93": [11.37, 10.42, 6.56], "Ti94": [3.36, 10.01, 7.39], "Ti95": [6.2, 4.89, 8.77], "Ti96": [5.63, 2.43, 5.22], "Ti97": [8.51, 10.29, 4.24], "Ti98": [2.12, 8.31, 0.69], "Ti99": [4.94, 8.05, 1.75], "Ti100": [3.2, 6.8, 3.87], "Ti101": [0.03, 10.91, 0.3], "Ti102": [1.11, 5.52, 10.19], "Ti103": [10.31, 8.51, 1.99], "Ti104": [5.98, 5.17, 5.72], "As105": [9.81, 0.26, 9.21]}}, "gap_in_hse06_ev": 4.97, "gap_in_r2scan_ev": 3.64, "levels": [{"charges": "+1/0", "above_valence_edge_in_hse06_ev": 4.09, "below_conduction_edge_in_hse06_ev": 0.88, "above_valence_edge_in_r2scan_ev": 3.23}, {"charges": "0/−1", "above_valence_edge_in_hse06_ev": 2.51, "below_conduction_edge_in_hse06_ev": 2.46, "above_valence_edge_in_r2scan_ev": 1.85}, {"charges": "+1/−1", "above_valence_edge_in_hse06_ev": 3.3, "below_conduction_edge_in_hse06_ev": 1.67, "above_valence_edge_in_r2scan_ev": 2.54}], "vertical_levels": [{"from_charge": "0", "to_charge": "+1", "above_valence_edge_in_hse06_ev": 1.77, "below_conduction_edge_in_hse06_ev": 3.2}, {"from_charge": "0", "to_charge": "−1", "above_valence_edge_in_hse06_ev": 4.2, "below_conduction_edge_in_hse06_ev": 0.77}, {"from_charge": "−1", "to_charge": "0", "above_valence_edge_in_hse06_ev": 0.79, "below_conduction_edge_in_hse06_ev": 4.18}], "u_by_charge_in_hse06_ev": {"0": -1.58}, "states_in_hse06": [{"charge": "+1", "unpaired_electrons": 0, "lowest_of_the_charges_tried_at_fermi_levels": "below 3.30 eV", "formation_energy_in_r2scan_ev": 4.07, "correction_included_in_hse06_ev": 0.1, "bonds_of_the_added_As": "O at 1.77, O at 1.81, O at 1.82, O at 1.83, O at 1.84, O at 1.94 Å", "unpaired_electrons_tried_in_either_method": [0], "starts": {"HSE06": 1, "r²SCAN": 7}, "largest_force_ev_per_angstrom": 0.035, "relaxed_positions_of_atoms_that_moved_over_0.15_angstrom": {"O8": [6.01, 1.04, 9.31], "O21": [8.51, 0.99, 8.63], "O30": [10.87, 1.91, 9.4], "O36": [10.8, 11.69, 7.81], "O44": [9.21, 10.31, 9.21], "Sr69": [1.65, 0.68, 8.98], "As105": [9.95, 0.2, 9.31]}}, {"charge": "0", "unpaired_electrons": 1, "carriers": "on or beside the defect", "formation_energy_in_r2scan_ev": 7.3, "bonds_of_the_added_As": "O at 1.75, O at 1.77, O at 1.87, O at 1.94 Å", "atoms_with_most_spin": [{"atom": "As105", "spin": 0.34}, {"atom": "O42", "spin": 0.14, "from_the_added_atom_angstrom": 1.9, "bonds": "Ti at 1.92, As at 1.94, Sr at 2.52, Sr at 2.57 Å"}, {"atom": "O36", "spin": 0.13, "from_the_added_atom_angstrom": 1.9, "bonds": "Ti at 1.85, As at 1.87, Sr at 2.77 Å"}], "unpaired_electrons_tried_in_either_method": [1], "starts": {"HSE06": 1, "r²SCAN": 12}, "largest_force_ev_per_angstrom": 0.047, "relaxed_positions_of_atoms_that_moved_over_0.15_angstrom": {"O17": [1.81, 9.96, 0.24], "O21": [8.31, 0.93, 8.57], "O30": [10.78, 2.31, 9.3], "O33": [2.82, 10.16, 2.8], "O35": [11.7, 10.95, 10.4], "Sr69": [1.41, 0.87, 8.88]}}, {"charge": "−1", "unpaired_electrons": 0, "carriers": "on or beside the defect", "lowest_of_the_charges_tried_at_fermi_levels": "above 3.30 eV", "formation_energy_in_r2scan_ev": 9.14, "correction_included_in_hse06_ev": 0.06, "bonds_of_the_added_As": "O at 1.78, O at 1.79, O at 1.81, Sr at 3.06 Å", "other_minima": [{"uncorrected_energy_over_this_in_hse06_ev": 0.33, "unpaired_electrons": 0}], "unpaired_electrons_tried_in_either_method": [0, 2], "starts": {"HSE06": 2, "r²SCAN": 28}, "largest_force_ev_per_angstrom": 0.028, "relaxed_positions_of_atoms_that_moved_over_0.15_angstrom": {"O1": [4.13, 10.78, 6.11], "O2": [10.39, 4.56, 7.15], "O8": [5.71, 0.92, 9.5], "O11": [1.51, 10.44, 7.65], "O16": [2.06, 7.83, 4.47], "O17": [1.77, 10.0, 0.19], "O20": [3.44, 1.59, 7.84], "O21": [8.12, 1.0, 8.59], "O30": [10.85, 2.59, 9.34], "O31": [1.61, 4.43, 8.93], "O32": [3.11, 1.34, 10.61], "O33": [2.85, 9.74, 2.54], "O35": [11.62, 11.1, 10.51], "O36": [11.35, 12.09, 6.79], "O42": [9.0, 0.51, 10.86], "O44": [9.25, 10.32, 8.93], "O45": [3.8, 2.99, 5.31], "O49": [-0.08, 8.43, 6.77], "O51": [1.22, 10.58, 4.81], "O52": [1.12, 2.87, 6.8], "O53": [9.86, 10.35, 5.43], "O54": [-0.03, 0.84, 0.84], "O56": [11.41, 10.24, 2.68], "O58": [4.97, 1.56, 3.67], "O59": [4.79, 7.89, 3.63], "Sr66": [10.85, 0.67, 3.63], "Sr69": [1.2, 0.88, 8.75], "Sr75": [2.35, 1.0, 5.68], "Sr77": [6.29, 11.33, 7.48], "Ti87": [4.23, 1.96, 9.36], "Ti91": [11.59, 3.76, 8.24], "Ti92": [1.41, 9.36, 3.39], "As105": [9.65, 0.29, 9.18]}}]}